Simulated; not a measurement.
{"step": "H in the O vacancy → the vacancy + H on a nearby anion, in a cell of charge +1", "site": "a vacancy of O", "place": "6.6 Å into the amorphous InGaZn₄O₇ from interface 2, amorphous InGaZn₄O₇ over amorphous HfO₂", "stack": "amorphous HfO₂ on amorphous InGaZn₄O₇", "series": ["the reactions of one O vacancy (at O102, a vacancy of O) in a stack of amorphous HfO₂ on amorphous InGaZn₄O₇, by the reagent", "the step H in the O vacancy → the vacancy + H on a nearby anion, in a cell of charge +1, at the O vacancy of amorphous InGaZn₄O₇ in a stack of amorphous HfO₂ on amorphous InGaZn₄O₇, by its depth at interface 2, amorphous InGaZn₄O₇ over amorphous HfO₂"], "model": "The clean cell has 263 atoms and is 11.0 × 11.0 Å in the plane. It repeats 14 Å of amorphous InGaZn₄O₇ and 12 Å of amorphous HfO₂, with no vacuum. The periodic stack has 14 Å of amorphous InGaZn₄O₇ and 12 Å of amorphous HfO₂, with two abrupt interfaces and no hydrogen. Both glasses were melted and quenched together, with walls to keep their cations from mixing, on the learned potential NEP89, and then annealed on the learned potential PET-MAD, while a restraint kept the layers from polarising along the normal. This one was chosen from 10 that r²SCAN relaxed, by their energies, gaps, built-in fields and odd coordinations. r²SCAN aged it by keeping whichever of 560 local disturbances lowered it, and relaxed its atoms and its period at a fixed area. It is one model of many possible local structures.", "method": "Plane-wave PAW DFT in our DFT code, with waves that fade out about a cutoff of 510 eV and end at 561, the one k-point (¼, ¼, ¼) and 0.01 eV of Gaussian smearing. A model of springs sketched routes for this step, with its possible partners and the sides from which they meet. A learned potential followed those, and proposed 4 routes. The meta-GGA r²SCAN took a single point at each one's top, and relaxed the ends of each, with all atoms free in a fixed lattice. It ran a climbing-image nudged elastic band of five inner images on 2 of them, and the one with about the lowest top is given, with a preference for the named bonds and for low ends. The screened hybrid HSE06 then relaxed that route's ends and band again. The values in the double range-separated hybrid HISS are single points on HSE06's structures. A charge's periodic images are removed by this study's own solution of Komsa and Pasquarello's model for layered dielectrics. A band edge is the bulk's in the same functional, lined up by the potential in its layer. Every functional's start, top and end were solved with a search for lower electronic states. This is one step at one site of one model, and another mechanism can be lower. The energies have no vibrations, tunnelling or temperature.", "known_errors": "Against 10 measured activation energies of H₂'s reaction with dangling bonds and of the H's loss, with zero-point terms, HSE06 was 0.35 eV off on average (16% of their size). That missed our marks, but beat predicting no change between like cases. The others' mean misses were: HISS 0.36 eV (17%), r²SCAN 0.39 eV (18%). At the Si and Ge of a channel, its barriers counted from H₂ in the gas were on average 0.33 eV too low (21%), and its energies to free an H atom 0.48 eV too high (18%). Some of the measured barriers count from H₂ dissolved in the oxide, which could move that first error by 0.1 eV (6%) either way. Those are all in Si, SiGe, SiC or SiO₂, and no other material's, passivant's or step's energy was checked. In 162 cases drawn at random, a wider search from another seed found a top over 0.1 eV lower in r²SCAN for 11, by up to 1.05 eV (65% of its barrier). In 124 cases, VASP's r²SCAN barrier on the same structures differed by 0.01 eV on average (0.9%).", "notes": ["In HSE06 and r²SCAN the program warned that an end may lie above its minimum, which would make the barrier from it too low.", "In HSE06 and r²SCAN the path dips at least 0.06 eV under its start on that side of the top, so the barrier from that dip is higher.", "In r²SCAN another route's end, with the products placed otherwise, lies 0.31 eV under this one's, so the barrier from there is that much higher.", "The two paths differ in whether Zn59–O122 changes, so some of the functionals' spread may come from that."], "conventions": "The reaction energy is the end's less the start's. Each is this route's own local minimum, with the reactants or the products side by side, and their lowest form can lie well under it. Atoms keep their numbers in the clean stack, but for added ones and the site's own H, which follow those, and z runs across the layers. Each near atom is given in one periodic image, so a bond may cross the cell's edge. An IAO charge is an atom's charge in our DFT code's intrinsic atomic orbitals. This thin cell's gap is wider than the bulk's, so it can hold a carrier on atoms that it would leave in a thick layer.", "bonds_in_HSE06": {"broken": ["Ga5–H264"], "formed": ["Ga5–Zn49", "Zn59–O122", "O67–H264"]}, "barrier_eV": {"HSE06": 1.25, "HISS": 1.39, "r²SCAN": 1.27}, "reverse_barrier_eV": {"HSE06": 1.03, "HISS": 1.02, "r²SCAN": 0.91}, "reaction_energy_eV": {"HSE06": 0.22, "HISS": 0.37, "r²SCAN": 0.36}, "agreement_of_the_functionals": {"spread_of_the_barrier": "0.14 eV, or 11% of HSE06's barrier", "all_give_the_reaction_energy_one_sign": true}, "paths": {"HSE06": {"distance_along_it_angstrom": [0.0, 1.07, 2.57, 3.37, 4.38, 5.37, 6.23], "uncorrected_energy_eV": [0.0, -0.06, 1.28, 0.8, 0.43, 0.28, 0.22], "lengths_angstrom": {"Ga5–Zn49": [3.51, 3.88, 3.85, 3.64, 3.59, 2.87, 2.71], "Ga5–H264": [1.62, 1.6, 1.79, 2.16, 2.59, 2.66, 3.15], "Zn47–H264": [2.61, 2.58, 2.13, 2.15, 2.36, 2.38, 2.65], "Zn59–O122": [3.1, 2.53, 2.31, 2.29, 2.29, 2.29, 2.27], "O67–H264": [2.95, 2.84, 1.34, 0.98, 0.96, 0.96, 0.97]}}, "r²SCAN": {"distance_along_it_angstrom": [0.0, 0.89, 2.35, 3.02, 4.07, 4.97, 5.76], "uncorrected_energy_eV": [0.0, -0.06, 1.28, 0.94, 0.55, 0.42, 0.35], "lengths_angstrom": {"Ga5–Zn49": [3.45, 3.84, 3.8, 3.61, 3.48, 2.86, 2.67], "Ga5–H264": [1.61, 1.59, 1.79, 2.13, 2.6, 2.76, 3.16], "Zn47–H264": [2.62, 2.56, 2.12, 2.13, 2.34, 2.4, 2.59], "O67–H264": [2.98, 2.82, 1.33, 0.99, 0.97, 0.97, 0.97]}}}, "hydrogen's_vibrations_in_r²SCAN": {"moving_atoms_with_all_others_held": ["H264"], "harmonic_modes_per_cm": {"start": [586, 714, 1669], "top": ["1210i", 994, 1061], "end": [623, 905, 3549]}, "zero_point_energy_to_add_eV": {"barrier": {"H": -0.057, "D": -0.04}, "reverse_barrier": {"H": -0.187, "D": -0.133}, "reaction_energy": {"H": 0.131, "D": 0.092}}}, "rates": {"about": "Estimates as (kT/h) exp(−barrier/kT), with any zero-point term above, and with no entropy or tunnelling. They are for atoms that already lie as at that end, so the supply of a reactant isn't in them. A barrier under 0.15 eV has none, nor has a path with no top between its ends, or an end that is held or that lies over a dip. The isotope ratio is from the harmonic partition functions of the modes above. An error of 0.1 eV is a factor of 18 at 125 °C, and of 6 at 400 °C.", "forward at 125 °C": {"log10_per_second": {"HSE06": -2.2, "HISS": -4.0, "r²SCAN": -2.4}, "spread_in_decades": 1.8, "rate_over_that_with_D_for_every_moving_H": 1.9}, "forward at 400 °C": {"log10_per_second": {"HSE06": 4.2, "HISS": 3.2, "r²SCAN": 4.1}, "spread_in_decades": 1.0, "rate_over_that_with_D_for_every_moving_H": 1.6}, "reverse at 125 °C": {"log10_per_second": {"HSE06": 2.2, "HISS": 2.4, "r²SCAN": 3.8}, "spread_in_decades": 1.6, "rate_over_that_with_D_for_every_moving_H": 5.4}, "reverse at 400 °C": {"log10_per_second": {"HSE06": 6.8, "HISS": 6.9, "r²SCAN": 7.7}, "spread_in_decades": 0.9, "rate_over_that_with_D_for_every_moving_H": 2.8}}, "electrons_in_HSE06": {"gap of amorphous InGaZn₄O₇, eV": 2.47, "start": {"iao_charges": {"H264": -0.25, "Ga5": 0.81, "Zn49": 1.51, "Zn47": 1.49, "In19": 1.15, "O67": -1.31}}, "top": {"iao_charges": {"H264": 0.09, "Ga5": 0.56, "Zn49": 1.51, "Zn47": 1.51, "In19": 1.1, "O67": -1.19}, "localised orbitals over the valence edge of amorphous InGaZn₄O₇": [{"eV": 0.88, "spin": "both", "filling": 1.0, "largest_shares": {"H264": 0.21, "Ga5": 0.17, "O67": 0.17, "O204": 0.06}}]}, "end": {"iao_charges": {"H264": 0.36, "Ga5": 0.3, "Zn49": 1.41, "Zn47": 1.5, "In19": 1.08, "O67": -1.05}, "localised orbitals over the valence edge of amorphous InGaZn₄O₇": [{"eV": 0.82, "spin": "both", "filling": 1.0, "largest_shares": {"Ga5": 0.28, "Zn49": 0.15, "O222": 0.09, "O204": 0.06}}]}}, "ends_in_HSE06": {"start": [{"atom": "H264", "bonds_angstrom": {"Ga5": 1.615}}, {"atom": "Ga5", "bonds_angstrom": {"H264": 1.615, "O73": 1.836, "O204": 1.845, "O222": 1.874}, "bond_angles_degrees": [98.4, 105.7, 106.3, 107.9, 114.9, 123.8]}, {"atom": "Zn49", "bonds_angstrom": {"O123": 1.904, "O74": 1.929, "O86": 1.94}, "bond_angles_degrees": [96.5, 123.8, 132.9]}, {"atom": "Zn47", "bonds_angstrom": {"O100": 1.938, "O67": 1.94, "O124": 2.019}, "bond_angles_degrees": [94.7, 102.7, 155.4]}, {"atom": "In19", "bonds_angstrom": {"O118": 2.088, "O208": 2.103, "O87": 2.125, "O128": 2.219, "O123": 2.254}}, {"atom": "O67", "bonds_angstrom": {"Zn66": 1.931, "Zn47": 1.94, "Zn40": 1.948}, "bond_angles_degrees": [92.7, 107.5, 139.1]}], "end": [{"atom": "H264", "bonds_angstrom": {"O67": 0.965}}, {"atom": "Ga5", "bonds_angstrom": {"O73": 1.904, "O222": 1.941, "O204": 1.949, "Zn49": 2.706}, "bond_angles_degrees": [87.4, 92.7, 95.7, 109.0, 116.1, 146.3]}, {"atom": "Zn49", "bonds_angstrom": {"O123": 2.001, "O74": 2.021, "O86": 2.044, "Ga5": 2.706}, "bond_angles_degrees": [89.9, 95.9, 110.6, 116.0, 117.1, 120.0]}, {"atom": "Zn47", "bonds_angstrom": {"O100": 1.948, "O124": 1.973, "O79": 2.133, "O67": 2.158}, "bond_angles_degrees": [81.1, 86.7, 102.6, 105.4, 124.7, 149.6]}, {"atom": "In19", "bonds_angstrom": {"O118": 2.104, "O208": 2.115, "O87": 2.133, "O128": 2.227, "O123": 2.24}}, {"atom": "O67", "bonds_angstrom": {"H264": 0.965, "Zn66": 2.025, "Zn40": 2.072, "Zn47": 2.158}, "bond_angles_degrees": [89.2, 94.1, 100.7, 109.9, 116.8, 140.9]}]}, "near_atoms_in_HSE06_angstrom": {"start": {"H264": [-0.89, 1.18, -0.02], "O67": [1.3, -0.79, 0.15], "Ga5": [-0.49, 1.11, -1.58], "Zn47": [1.32, 0.77, 1.31], "Zn66": [0.08, -2.16, -0.42], "O204": [1.31, 1.48, -1.73], "In19": [-2.59, -0.38, 1.01], "O128": [-1.92, -1.89, -0.47], "O73": [-0.79, -0.35, -2.65], "Zn40": [2.74, -1.65, 1.14], "O100": [0.53, 2.21, 2.34], "Ga3": [2.83, 0.32, -1.92], "O79": [2.44, 2.65, 0.53], "O222": [-1.62, 2.32, -2.46], "Zn55": [0.58, -1.65, -3.15], "O123": [-2.44, 1.48, 2.28], "O124": [2.7, 0.02, 2.57], "O208": [-3.61, 0.36, -0.67], "O107": [0.83, -3.28, -1.91], "O130": [2.56, -1.36, -2.74], "Zn49": [-1.9, 2.88, 1.1], "O138": [1.69, -2.74, 2.58], "O110": [4.14, 0.56, -0.67], "Ga4": [1.77, 3.6, 2.09], "O74": [-3.02, 3.61, -0.29], "Zn59": [3.78, 1.52, 3.19], "O122": [2.83, 0.02, 5.73]}, "top, those over 0.1 Å from the start": {"H264": [0.0, 0.0, 0.0], "O67": [1.05, -0.79, 0.26], "Ga5": [-0.54, 0.96, -1.42], "Zn47": [1.38, 0.88, 1.37], "Zn66": [-0.01, -2.28, -0.47], "In19": [-2.52, -0.33, 0.94], "O128": [-1.98, -1.96, -0.52], "O100": [0.63, 2.2, 2.56], "O222": [-1.61, 2.24, -2.32], "O124": [2.75, -0.01, 2.46], "Zn49": [-2.22, 3.14, 1.27], "O74": [-3.11, 3.7, -0.34], "Zn59": [3.68, 1.49, 3.4], "O122": [2.82, 0.44, 5.27]}, "end, those over 0.1 Å from the start": {"H264": [1.68, -0.91, -0.68], "O67": [1.25, -1.0, 0.18], "Ga5": [-0.61, 1.15, -1.32], "Zn47": [1.38, 0.86, 1.26], "Zn66": [-0.11, -2.35, -0.48], "O128": [-2.03, -1.98, -0.45], "O73": [-0.82, -0.34, -2.49], "Zn40": [2.81, -1.74, 1.32], "O100": [0.57, 2.18, 2.45], "Ga3": [2.91, 0.48, -2.05], "O124": [2.68, -0.04, 2.44], "O130": [2.52, -1.29, -2.67], "Zn49": [-1.64, 2.53, 0.77], "Zn59": [3.68, 1.45, 3.39], "O122": [2.82, 0.46, 5.24]}}, "other_routes_in_r²SCAN": ["Its top lies 0.04 eV over the given one's."], "run_times": ["r²SCAN relaxation in our DFT code (263 atoms): 108 s on 16 vCPUs (AMD EPYC).", "r²SCAN single point with a search for lower states in our DFT code, 4 runs (263 atoms): 173 to 265 s each on 32 vCPUs (AMD EPYC, Intel Xeon).", "sketches of the reaction's routes from a model of springs: 5 s on 2 vCPUs (AMD EPYC).", "searches for saddles and their ends with a learned potential, and not DFT (263 atoms): 48 s on one shared H100.", "r²SCAN single point in our DFT code, 4 runs (263 atoms): 91 to 143 s each on 16 vCPUs (AMD EPYC, Intel Xeon).", "r²SCAN relaxation of a reaction's end in our DFT code, 8 runs (263 atoms): 164 to 337 s each on 16 vCPUs (AMD EPYC, Intel Xeon).", "r²SCAN elastic band in our DFT code, 2 runs (263 atoms): 993 to 1,088 s each on 32 vCPUs (AMD EPYC, Intel Xeon).", "HSE06 relaxation in our DFT code (263 atoms): 42 s on one H200.", "HSE06 single point with a search for lower states in our DFT code (263 atoms): 1,211 s on 32 vCPUs (AMD EPYC).", "HSE06 relaxation of a reaction's end in our DFT code, 2 runs (263 atoms): 24 to 33 s each on one H200.", "HSE06 elastic band in our DFT code (263 atoms): 160 s on one H200.", "HSE06 single point with a search for lower states in our DFT code, 3 runs (263 atoms): 65 to 71 s each on one H200.", "HISS single point with a search for lower states in our DFT code, 3 runs (263 atoms): 83 to 89 s each on one H200.", "HISS single point with a search for lower states in our DFT code (263 atoms): 1,617 s on 32 vCPUs (AMD EPYC).", "r²SCAN displacements of hydrogen in our DFT code, 3 runs (263 atoms): 223 to 429 s each on 16 vCPUs (AMD EPYC, Intel Xeon)."]}